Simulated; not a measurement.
{"formula": "C24H20CdN10O6", "space_group": "P-1", "property": "band gap", "method": {"name": "HSE06, without phonons or spin–orbit coupling, but for the values that name the coupling", "program": "dft", "known_error": ""}, "notes": ["Coordinates of k are in the reciprocal axes of the conventional cell."], "caution": "The crystal's structure or ground state is in some doubt; see the notes after the results.", "structure": {"cell": {"a": 7.708, "b": 8.693, "c": 9.647, "alpha": 70.61, "beta": 80.14, "gamma": 77.19}, "sites": [["Cd", "1a", 0, 0, 0], ["C", "2i", 0.1, 0.6736, 0.4401], ["C", "2i", 0.1221, 0.5883, 0.2296], ["C", "2i", 0.2223, 0.5363, 0.503], ["C", "2i", 0.2456, 0.4513, 0.2886], ["C", "2i", 0.3027, 0.4225, 0.4267], ["C", "2i", 0.2973, 0.9174, 0.5604], ["C", "2i", 0.3362, 0.408, 0.9378], ["C", "2i", 0.399, 0.9164, 0.3164], ["C", "2i", 0.4276, 0.8104, -0.0019], ["C", "2i", 0.442, 0.2809, 0.4848], ["C", "2i", 0.4344, 0.7899, 0.6114], ["C", "2i", 0.4633, 0.2122, 0.6356], ["O", "2i", 0.019, 0.1992, 0.1054], ["O", "2i", 0.0594, 0.1664, 0.756], ["O", "2i", 0.1485, 0.0992, 0.3671], ["N", "2i", 0.0544, 0.7006, 0.3031], ["N", "2i", 0.2447, 0.5258, 0.8696], ["N", "2i", 0.2955, 0.9065, 0.0044], ["N", "2i", 0.2794, 0.9793, 0.4135], ["N", "2i", 0.4221, 0.2787, 0.0273], ["H", "2i", 0.0323, 0.7663, 0.4929], ["H", "2i", 0.079, 0.1556, 0.1969], ["H", "2i", 0.0798, 0.7138, 0.8782], ["H", "2i", 0.0689, 0.6144, 0.1259], ["H", "2i", 0.1973, 0.976, 0.6295], ["H", "2i", 0.2551, 0.5221, 0.612], ["H", "2i", 0.2929, 0.3633, 0.2275], ["H", "2i", 0.3688, 0.2544, 0.7179], ["H", "2i", 0.3752, 0.9749, 0.202], ["H", "2i", 0.4398, 0.7419, 0.7296]], "relaxed_in": "r²SCAN+rVV10", "starting_structure": "a measured one from the Crystallography Open Database"}, "values": {"band_gap_eV": 2.84, "gap_type": "indirect", "valence_top_at": "Γ", "conduction_bottom_at": "zone-boundary point k = (0, 0, 0.5)", "least_direct_gap_eV": 2.88, "least_direct_gap_at": "Γ", "band_gap_with_spin_orbit_eV": 2.84}, "ground_state": {"method": "r²SCAN+rVV10", "program": "dft", "energy_above_hull_meV_per_atom": 342, "band_gap_eV": 2.16, "magnetic_order": "none"}, "notes_on_the_results": {"notes": ["Spin–orbit coupling doesn't change the gap in r²SCAN on this structure, and so is taken not to change HSE06's.", "The remaining notes are on the crystal's structure and ground state.", "Its volume ends 6% smaller and its cell's a ends 6% shorter than in the measured structure from which it began. The calculation leaves out thermal and zero-point expansion."]}, "run_times": {"this_property": ["HSE06 single point with band energies (61 atoms, 18 k-points, bands at 6 k-points): 70 s on 32 vCPUs (Intel Xeon).", "r²SCAN single point, 2 runs (61 atoms): 15 s (80 k-points) and 18 s (18 k-points) on 16 vCPUs.", "r²SCAN single point with band energies, 2 runs (61 atoms, 18 k-points): 21 s (bands at 14 k-points) and 35 s (bands at 76 k-points) on 16 vCPUs (Intel Xeon).", "r²SCAN+SOC single point with band energies (61 atoms, 18 k-points, with a search for the band edges over many further k-points): 45 s on 16 vCPUs (Intel Xeon).", "Together these used 73 vCPU-minutes.", "Of these, the runs added for a study of the band edges with spin–orbit coupling (methods run: r²SCAN, r²SCAN+SOC) used 36 vCPU-minutes.", "A calculation may also rest on runs that weren't added for it."]}}